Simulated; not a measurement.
{"formula": "SnTe", "space_group": "Fm-3m", "property": "thermal expansion", "method": {"name": "the quasi-harmonic approximation to first order (Grüneisen's relation), by finite displacements in r²SCAN+rVV10", "program": "The DFT code for the forces and stresses, with our own scripts for the phonons and their sums", "known_error": "In our test of r²SCAN on 24 metals, mostly elements, the mean coefficient near 300 K was typically 10% from the measured one, and nine in ten were within 27%."}, "notes": ["The phonons are frozen waves at 12 special wavevectors, in supercells of up to 12 atoms, with the crystal pulled and pushed by up to 0.8%.", "The modes and the stiffness are kept as at 0 K, so above 300 K a real crystal's coefficient usually rises further than these do.", "The full quasi-harmonic approximation, which lets the crystal soften as it swells, is no surer than the first order. Here the full approximation takes each frequency as a straight line in the strain. In our test on seven cubic crystals, a fifth to a third of its rise over the first-order value came from that simplification.", "In our test, a finer set of wavevectors typically moved the Grüneisen parameter of a group of modes by under 0.1, but by up to 0.4, and its mean frequency by up to 6%.", "The listed modes are at the volume of 0 K, and their Grüneisen parameters are for pressure from all sides. A single mode's is less sure than a group's, above all at a low frequency.", "Left out are defects, melting and other changes of phase, and any anharmonicity beyond the modes' shift with strain.", "A mean coefficient is over the directions, and at one temperature unless a range is named. The bulk moduli are Reuss's bound. Those at 0 and 300 K are the static lattice's at those temperatures' volumes, so they have only the softening that comes from swelling. The modes are grouped by frequency, and their Grüneisen parameters are weighted by heat capacity. Those, the thermal pressures and any compliances are at the volume of 0 K with zero-point motion, and the mean coefficient is the thermal pressure over three times the modulus there.", "Wavevectors q are in the reciprocal axes of the conventional cell.", "The values leave out spin–orbit coupling.", "The remaining notes are on the crystal's structure and ground state.", "The ground state's two gaps alone don't show whether spin–orbit coupling has inverted the bands."], "caution": "Some of these results are doubtful; see the notes after them.", "structure": {"cell": {"a": 6.328}, "sites": [["Sn", "4a", 0, 0, 0], ["Te", "4b", 0.5, 0.5, 0.5]], "relaxed_in": "r²SCAN+rVV10", "starting_structure": "a measured one from the Crystallography Open Database"}, "values": {"mean_linear_expansion_at_300_K_1e-6_per_K": 25, "mean_linear_expansion_by_temperature_1e-6_per_K": {"100 K": 23, "200 K": 24, "300 K": 25, "400 K": 25, "500 K": 25, "700 K": 25, "1000 K": null, "1300 K": null}, "mean_linear_expansion_from_300_to_1000_K_1e-6_per_K": null, "fully_quasi_harmonic_expansion_at_300_K_1e-6_per_K": 33, "electrons_part_of_expansion_1e-6_per_K": -0.1, "mean_gruneisen_parameter_at_300_K": 2.63, "mean_frequency_by_third_of_the_modes_cm-1": {"lowest": 49, "middle": 77, "highest": 107}, "gruneisen_parameter_by_third_of_the_modes": {"lowest": 2.8, "middle": 3.3, "highest": 1.9}, "part_of_mean_expansion_by_third_of_the_modes_1e-6_per_K": {"lowest": 8.6, "middle": 10.2, "highest": 5.8}, "thermal_pressure_at_300_K_MPa_per_K": 3.4, "zero_point_swelling_percent_of_volume": 0.39, "volume_at_300_K_Å3_per_atom": 32.4, "density_at_300_K_g_per_cm3": 6.31, "static_bulk_modulus_GPa": 46, "bulk_modulus_at_0_K_GPa": 46, "bulk_modulus_at_300_K_GPa": 43, "heat_capacity_at_constant_pressure_at_300_K_J_per_K_mol_atoms": 26.1, "specific_heat_at_300_K_J_per_g_K": 0.212, "calculated_wavevectors": [{"at": "q = (1/6, 1/6, 1/6)", "percent_of_zone": 3.7, "modes_as_cm-1_and_gruneisen_parameter": [[32, 3.3], [32, 3.3], [47, 1.2], [79, 4.1], [79, 4.1], [132, 1.4]]}, {"at": "L", "percent_of_zone": 1.9, "modes_as_cm-1_and_gruneisen_parameter": [[76, 2.5], [76, 2.5], [101, 1.7], [101, 1.7], [109, 1.4], [124, 1.2]]}, {"at": "q = (1/3, 0, 0)", "percent_of_zone": 3.7, "modes_as_cm-1_and_gruneisen_parameter": [[22, 3.0], [22, 3.0], [46, 12.0], [46, 12.0], [69, 2.0], [122, 1.2]]}, {"at": "q = (1/2, 1/6, 1/6)", "percent_of_zone": 11.1, "modes_as_cm-1_and_gruneisen_parameter": [[43, 1.7], [47, 1.3], [77, 3.1], [79, 4.2], [97, 2.0], [121, 1.5]]}, {"at": "q = (2/3, 1/3, 1/3)", "percent_of_zone": 14.8, "modes_as_cm-1_and_gruneisen_parameter": [[65, 2.1], [67, 2.3], [85, 1.3], [96, 2.3], [102, 1.9], [123, 1.7]]}, {"at": "q = (1/2, 1/2, 1/6)", "percent_of_zone": 11.1, "modes_as_cm-1_and_gruneisen_parameter": [[53, 1.2], [72, 2.8], [82, 3.7], [100, 1.7], [103, 1.6], [119, 1.4]]}, {"at": "q = (1/3, 1/3, 0)", "percent_of_zone": 7.4, "modes_as_cm-1_and_gruneisen_parameter": [[32, -0.1], [56, 2.8], [62, 7.7], [78, 1.6], [98, 2.2], [128, 1.3]]}, {"at": "q = (5/6, 1/6, 1/6)", "percent_of_zone": 11.1, "modes_as_cm-1_and_gruneisen_parameter": [[46, 2.4], [50, 2.5], [63, 0.8], [77, 4.3], [84, 3.8], [94, 3.1]]}, {"at": "X", "percent_of_zone": 1.9, "modes_as_cm-1_and_gruneisen_parameter": [[31, 8.0], [31, 8.0], [45, 4.9], [63, 5.8], [63, 5.8], [78, 4.3]]}, {"at": "q = (2/3, 1/3, 0)", "percent_of_zone": 14.8, "modes_as_cm-1_and_gruneisen_parameter": [[42, 1.1], [63, 2.6], [68, 6.4], [83, 1.2], [99, 2.2], [111, 1.8]]}, {"at": "q = (5/6, 1/2, 1/6)", "percent_of_zone": 11.1, "modes_as_cm-1_and_gruneisen_parameter": [[53, 1.8], [57, 1.4], [77, 3.5], [85, 3.6], [102, 1.6], [102, 2.2]]}, {"at": "q = (1, 1/3, 0)", "percent_of_zone": 7.4, "modes_as_cm-1_and_gruneisen_parameter": [[41, 3.1], [47, 3.9], [70, 5.5], [74, 4.7], [74, 1.5], [102, 2.2]]}]}, "measured": ["The measured bulk modulus is 37.8 GPa, from the elastic constants (quoted by Toher et al., arXiv:1611.05714, 2016).", "Measured: bulk modulus 44.7 GPa (cubic, single crystal, 150 K, from single-crystal elastic constants).", "Measured: bulk modulus 42 GPa (NaCl type, mean cation polyhedral modulus, equals crystal's by symmetry).", "Measured: bulk modulus 37.8 GPa (isotropic average of measured elastic constants).", "Measured: density 6.45 g/cm³ (cubic).", "Measured: density 6.445 g/cm³ (β, cubic).", "Measured: density 6.4 g/cm³ (rock salt, 300 K).", "Measured: heat capacity 12.422 cal/(mol K) (298 K).", "Measured: heat capacity 25.987 J/(K·mol of atoms) (298 K).", "Measured: linear thermal expansion coefficient 21 10⁻⁶/K (cubic, 270 K).", "Measured: linear thermal expansion coefficient 18.6 10⁻⁶/K (313 to 673 K, high-temperature X-ray diffraction).", "Measured: volume 31.11 Å³/atom (diffraction).", "Measured: volume 31.55 Å³/atom (diffraction)."], "ground_state": {"method": "r²SCAN+rVV10", "program": "dft", "energy_above_hull_meV_per_atom": 0, "magnetic_order": "none"}, "notes_on_the_results": {"notes": ["The wavevectors were chosen by the learned potentials PET-OMAD and PET-MAD, which give 21.3 and 38.0 × 10⁻⁶/K for the mean coefficient, on structures that the potentials relaxed and DFT didn't. To judge by them, this set may miss the mean coefficient by 3.6 × 10⁻⁶/K.", "By 1000 K its mean length has changed by over 1.7%, beyond which this first-order theory isn't trusted. At face value, and if the crystal stays solid, its mean coefficients in 10⁻⁶/K are 24.7 at 1000 K, 24.6 at 1300 K and an average of 24.7 from 300 to 1000 K, none of which is counted as a result.", "Modes with a negative Grüneisen parameter cancel under 1% of what the rest adds to the mean coefficient.", "In DFT the crystal has no imaginary mode at the wavevectors that were calculated for these numbers, near the volume that zero-point motion gives it. The electrons are smeared by 0.25 eV, which can hide an instability that comes from states near the Fermi level. The crystal is stable throughout the zone in the learned potentials PET-OMAD and PET-MAD, on structures that the potentials relaxed and DFT didn't. But in the learned potential PET-OMat, which relaxes the structure in place of DFT, the crystal has an imaginary mode of 25i cm⁻¹ at rest or under a slight strain. None of the distortions that DFT tried, frozen in with nothing relaxed, lowers its energy noticeably. If it has a very soft mode after all, so few wavevectors miss what that adds.", "Its harmonic spectrum, by frozen waves, leaves it unsettled whether any mode is imaginary. The lowest came out at 30i cm⁻¹ at Γ. This metal's bands cross so steeply that the k-mesh of its ground state shows a gap. In our test on such a metal, KMo₃Se₃, a strongly imaginary mode vanished with three times the k-points along its chains.", "The remaining notes are on the crystal's structure and ground state.", "The ground state's bands, in r²SCAN+rVV10, touch or overlap only slightly, and that functional can close a real gap."]}, "run_times": {"this_property": ["The learned potential PET-OMAD, relaxation, and quasi-harmonic phonons in supercells (2-atom unit cell): 22 s on 4 vCPUs (Intel Xeon).", "The learned potential PET-MAD, relaxation, and quasi-harmonic phonons in supercells (2-atom unit cell): 32 s on 4 vCPUs (AMD EPYC).", "The learned potential PET-OMat, relaxation, and quasi-harmonic phonons in supercells (2-atom unit cell): 22 s on 4 vCPUs (Intel Xeon).", "The learned potential PET-MAD, search for soft phonons and shears in small supercells, with nothing relaxed (2-atom unit cell, 11 irreducible q-points): 19 s on 4 vCPUs (AMD EPYC).", "The learned potential PET-OMat, search for soft phonons and shears in small supercells, with nothing relaxed (2-atom unit cell, 11 irreducible q-points): 15 s on 4 vCPUs (AMD EPYC).", "r²SCAN+rVV10 single point, 19 runs: from 5 s (2 atoms, 9×9×9 k-mesh) to 22 s (6 atoms, 512 k-points) on 4 vCPUs, summing to 4.0 min.", "r²SCAN+rVV10 single point, 32 runs (12 atoms): from 11 s (72 k-points) to 22 s (90 k-points) on 16 vCPUs (AMD EPYC), summing to 8.6 min.", "Together these used 2.7 vCPU-hours."]}}